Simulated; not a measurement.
{"formula": "Ba2MgIn", "space_group": "Cmcm", "property": "Bader charges", "method": {"name": "r²SCAN, with Bader's analysis of the density", "program": "our DFT code", "known_error": "In our tests on over 100 crystals, our DFT code's and VASP's mean charges of an element differed by 0.01 e in the median, and by about 0.3 e at most, in perchlorates, where our DFT code's match a calculation with all the electrons."}, "notes": ["A Bader charge is not an oxidation state: in a salt it's usually smaller, and in an alloy it also counts how the atoms share the space.", "Our own script averages the atoms' charges, and gives any maximum of the density on a bond between two like atoms of a non-metal or metalloid to those atoms.", "Electrons between the atoms, as in an electride, count as an atom's unless the density has a maximum there."], "caution": "The crystal's structure or ground state is in some doubt; see the notes after the results.", "structure": {"cell": {"a": 10.854, "b": 8.944, "c": 6.377}, "sites": [["Ba", "8g", 0.173, 0.358, 0.25], ["Mg", "4a", 0, 0, 0], ["In", "4c", 0, 0.718, 0.25]], "relaxed_in": "r²SCAN", "starting_structure": "a calculated one from the Alexandria database"}, "values": {"mean_charges_e": {"Ba": 0.99, "Mg": 0.46, "In": -2.44}, "mean_basin_volumes_Å3": {"Ba": 34.9, "Mg": 25.6, "In": 59.5}}, "ground_state": {"method": "r²SCAN", "program": "our DFT code", "energy_above_hull_meV_per_atom": 0, "magnetic_order": "ferromagnetic"}, "notes_on_the_results": {"notes": ["The remaining notes are on the crystal's structure and ground state.", "DFT often gives a metal weak moments that the real one lacks, so this one's may not be real."]}, "run_times": {"this_property": ["Our DFT code, r²SCAN single point with Bader charges, 2 runs (8 atoms, 288 k-points, spin-polarised): 31 to 43 s each on 16 vCPUs (AMD EPYC)."]}}